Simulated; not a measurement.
{"formula": "Y2NpO6", "space_group": "Immm", "property": "Bader charges", "method": {"name": "r²SCAN+U (U = 1 eV on Np), with Bader's analysis of the density", "program": "our DFT code", "known_error": "In our tests on over 100 crystals, our DFT code's and VASP's mean charges of an element differed by 0.01 e in the median, and by about 0.3 e at most, in perchlorates, where our DFT code's match a calculation with all the electrons."}, "notes": ["A Bader charge is not an oxidation state: in a salt it's usually smaller, and in an alloy it also counts how the atoms share the space.", "Our own script averages the atoms' charges, and gives any maximum of the density on a bond between two like atoms of a non-metal or metalloid to those atoms.", "The values leave out spin–orbit coupling.", "The remaining notes are on the crystal's structure and ground state.", "The ground state's moments on neptunium are the spins alone, without the orbital moments that spin–orbit coupling brings. The real moments on neptunium, and their order, may be quite different, or they may vanish.", "With spin–orbit coupling a gap in r²SCAN+U is usually too narrow, so it needn't be nearer the real one than the gap without.", "r²SCAN+U can choose the wrong magnetic order, or give one to a crystal that really has none."], "caution": "The crystal's structure or ground state is in some doubt; see the notes after the results.", "values": {"mean_charges_e": {"Y": 2.27, "Np": 2.85, "O": -1.23}, "mean_basin_volumes_Å3": {"Y": 11.9, "Np": 13.5, "O": 12.5}}, "structure": {"cell": {"a": 3.885, "b": 5.302, "c": 10.911}, "sites": [["Y", "4i", 0, 0, 0.3364], ["Np", "2a", 0, 0, 0], ["O", "4h", 0, 0.2685, 0.5], ["O", "8l", 0, 0.2418, 0.1555]], "relaxed_in": "r²SCAN+U (U = 1 eV on Np)", "starting_structure": "a calculated one, made by putting other elements into a structure from the Materials Project or the Crystallography Open Database and relaxing it with the learned potential PET-OMat"}, "ground_state": {"method": "r²SCAN+U", "program": "our DFT code", "energy_above_hull_meV_per_atom": 8, "magnetic_order": "antiferromagnetic", "kind_of_order_is_decided_in_this_method": false}, "notes_on_the_results": {"notes": ["The remaining notes are on the crystal's structure and ground state.", "The magnetic order is undecided, since the lowest states are too close to rank with confidence.", "The gap depends on the order: in r²SCAN+U and on the same k-points, another state, with a net moment of 1.0 μB per formula unit, has a gap that is 0.10 eV narrower."]}, "run_times": {"this_property": ["Our DFT code, r²SCAN+U single point with Bader charges (18 atoms, 240 k-points, spin-polarised): 15 s on 16 vCPUs (AMD EPYC)."]}}